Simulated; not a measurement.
{"formula": "CaPd3Zn2", "space_group": "P6/mmm", "property": "Bader charges", "method": {"name": "r²SCAN, with Bader's analysis of the density", "program": "our DFT code", "known_error": "In our tests on over 100 crystals, our DFT code's and VASP's mean charges of an element differed by 0.01 e in the median, and by about 0.3 e at most, in perchlorates, where our DFT code's match a calculation with all the electrons."}, "notes": ["A Bader charge is not an oxidation state: in a salt it's usually smaller, and in an alloy it also counts how the atoms share the space.", "Our own script averages the atoms' charges, and gives any maximum of the density on a bond between two like atoms of a non-metal or metalloid to those atoms.", "Electrons between the atoms, as in an electride, count as an atom's unless the density has a maximum there."], "structure": {"cell": {"a": 5.577, "c": 3.927}, "sites": [["Ca", "1a", 0, 0, 0], ["Pd", "3g", 0.5, 0, 0.5], ["Zn", "2c", "1/3", "2/3", 0]], "relaxed_in": "r²SCAN", "starting_structure": "a calculated one from the Alexandria database"}, "values": {"mean_charges_e": {"Ca": 1.46, "Pd": -0.64, "Zn": 0.24}, "mean_basin_volumes_Å3": {"Ca": 14.6, "Pd": 21.2, "Zn": 13.8}}, "ground_state": {"method": "r²SCAN", "program": "our DFT code", "energy_above_hull_meV_per_atom": 9, "magnetic_order": "none"}, "run_times": {"this_property": ["Our DFT code, r²SCAN single point with Bader charges (6 atoms, 1,053 k-points): 13 s on 4 vCPUs (AMD EPYC)."]}}